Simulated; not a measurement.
{"formula": "Sc2CrTeO8", "space_group": "Cmmm", "property": "band gap and magnetic moments under pressure", "method": {"name": "r²SCAN, from cells of slightly less and more volume with the shape and atoms relaxed, at 0 K", "program": "dft", "known_error": "In our tests of r²SCAN on nine mostly stiff crystals without moments, the gap's dE/d ln V was on average 1.0 eV from the measured one and its dE/dP 7 meV per GPa, though a soft crystal's error per GPa can be many times that, and those tests say nothing of a magnet's slopes."}, "notes": ["The slopes leave out spin–orbit coupling, which can change them.", "The remaining notes are on the crystal's structure and ground state.", "r²SCAN can choose the wrong magnetic order, or give one to a crystal that really has none."], "caution": "Some of these results are doubtful; see the notes after them.", "structure": {"cell": {"a": 6.495, "b": 6.762, "c": 6.156}, "sites": [["Sc", "4k", 0, 0, 0.2443], ["Cr", "2b", 0.5, 0, 0], ["Te", "2c", 0.5, 0, 0.5], ["O", "4g", 0.2166, 0, 0], ["O", "4h", 0.2075, 0, 0.5], ["O", "8n", 0, 0.316, 0.2559]], "relaxed_in": "r²SCAN", "starting_structure": "a calculated one from the Alexandria database"}, "values": {"gap_slope_with_pressure_meV_per_GPa": 0.5, "gap_slope_with_log_volume_eV": -0.1, "least_direct_gap_slope_with_log_volume_eV": -0.19, "log_moment_slope_with_log_volume": 0.58, "hydrostatic_bulk_modulus_GPa": 192}, "ground_state": {"method": "r²SCAN", "program": "dft", "energy_above_hull_meV_per_atom": 76, "band_gap_eV": 0.55, "band_gap_with_spin_orbit_eV": 0.55, "magnetic_order": "antiferromagnetic"}, "notes_on_the_results": {"notes": ["With 2% less and more volume (steps of 0.02 in ln V), and the shape and atoms relaxed, in the same magnetic order, the pressure changes by +4.04 and −3.65 GPa, which is a bulk modulus of 192 GPa. Each 1% of volume changes a by 0.28%, b by 0.48% and c by 0.24%.", "The r²SCAN gap changes by +1 meV when squeezed and by −3 meV when stretched, so dE/d ln V is −0.10 eV and dE/dP is 0.5 meV per GPa. The two sides differ, so that slope is rough.", "The least direct gap changes by +3 meV when squeezed and by −5 meV when stretched, so its dE/d ln V is −0.19 eV and its dE/dP is 1.0 meV per GPa.", "The integral of the spin density's size, which is 0.21 μB per atom, changes by −1.13% when squeezed and by +1.19% when stretched, so d ln m/d ln V is 0.58.", "A slope of under 1 eV in the volume is within the method's error, so even its sign is unsure.", "The remaining notes are on the crystal's structure and ground state.", "Without a U, the gap in r²SCAN of a compound with moments on an open d shell can be several times too narrow."]}, "run_times": {"this_property": ["r²SCAN relaxation in a fixed cell, 6 runs (24 atoms, 147 k-points, spin-polarised): from 22 s (3 steps) to 30 s (5 steps) on 16 vCPUs (AMD EPYC), summing to 2.6 min.", "r²SCAN single point with band energies, 3 runs (24 atoms, 147 k-points, spin-polarised): from 16 s (bands at 39 k-points) to 22 s (bands at 48 k-points) on 16 vCPUs (AMD EPYC), summing to 55 s.", "Together these used 56 vCPU-minutes."]}}